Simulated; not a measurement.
{"formula": "PtSn6Sb", "space_group": "C2/m", "property": "plasma frequency and Fermi velocity", "method": {"name": "r²SCAN", "program": "The DFT code and BoltzTraP2 26.3.1", "known_error": "In our tests on 28 metals, its plasma frequencies missed the measured ones by 13% in the median and were mostly too high, most of all in the magnets Fe and FeSn, at 1.7 and 2.6 times the measured."}, "notes": ["BoltzTraP2 interpolated the bands from 2471 irreducible k-points. The sums over the Fermi surface are at 300 K, without spin–orbit coupling. The plasma frequency is Drude's, unscreened. All electrons are taken to have one mean free path λ, which isn't calculated. Correlations that make electrons heavier are left out.", "The remaining notes are on the crystal's structure and ground state.", "r²SCAN puts grey tin, the reference for Sn, about 0.1 eV per atom too far below white tin, the metal (against the real difference in Mehl et al., arXiv:2010.07168). So a metal's formation energy can be about 0.1 eV too high for each Sn atom, as our fit to measured intermetallics also finds, with a wide scatter. That changes its energy above the hull only where elemental Sn is a competing phase."], "structure": {"cell": {"a": 13.952, "b": 9.72, "c": 9.802, "beta": 134.32}, "sites": [["Pt", "4e", 0.25, 0.25, 0], ["Sn", "4i", 0.1151, 0, 0.4805], ["Sn", "4i", 0.1843, 0, 0.8382], ["Sn", "8j", 0.0235, 0.3497, 0.6717], ["Sn", "8j", 0.1443, 0.1511, 0.123], ["Sb", "4f", 0.25, 0.25, 0.5]], "relaxed_in": "r²SCAN", "starting_structure": "a calculated one from the Alexandria database"}, "values": {"plasma_frequency_eV": 3.16, "rms_fermi_velocity_1e5_m_per_s": 5.54, "resistivity_times_mean_free_path_1e-16_ohm_m2": 29.3, "lowest_plasma_frequency_eV": 3.0, "highest_plasma_frequency_eV": 3.33, "resistivity_times_mean_free_path_along_best_axis_1e-16_ohm_m2": 26.6, "resistivity_times_mean_free_path_along_worst_axis_1e-16_ohm_m2": 31.9}, "ground_state": {"method": "r²SCAN", "program": "dft", "energy_above_hull_meV_per_atom": 120, "magnetic_order": "none"}, "notes_on_the_results": {"notes": ["The plasma frequency is 3.33 eV at 17° from a, 3.16 along b and 3.00 at 17° from the normal to the ab plane, with a root mean square of 3.16. On their own k-mesh, these sums have 0.37 states per eV and atom at the Fermi level.", "The resistivity times λ is 26.6 × 10⁻¹⁶ Ω m² at 21° from a, 30.0 along b and 31.9 at 21° from the normal to the ab plane, with a harmonic mean of 29.3."]}, "run_times": {"this_property": ["r²SCAN single point with band energies, 10 runs (16 atoms, 105 k-points): from 22 s (bands at 55 k-points) to 8.9 min (bands at 1,236 k-points) on 16 vCPUs (Intel Xeon), summing to 22 min.", "BoltzTraP2, band interpolation and Boltzmann transport, 5 runs (16 atoms, 7 bands): from 3 s (55 irreducible k-points) to 35 s (2,471 irreducible k-points) on 4 vCPUs (AMD EPYC), summing to 56 s.", "Together these used 6.0 vCPU-hours."]}}